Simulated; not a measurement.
{"formula": "SrCd2Sb2", "space_group": "P-3m1", "property": "the gap, split-off energies, and Rashba and valley splittings of an insulator", "method": {"name": "a study of the band edges with spin–orbit coupling, starting from the crystal as relaxed in r²SCAN+rVV10", "program": "dft", "settings": {"functional": "r2SCAN"}, "run_in": "r²SCAN with spin–orbit coupling", "as_run": ["The DFT code calculated the crystal again in r²SCAN with spin–orbit coupling, self-consistently and with no atom moved."], "in_general": "The DFT code finds the band edges self-consistently with spin–orbit coupling, on the ground state's structure. A Rashba or other linear coefficient is half the slope at which the spins' branches part, from where time reversal joins them. In r²SCAN, split-off energies lie typically 5% under the measurements in Carrier and Wei (arXiv:cond-mat/0403409). One giant Rashba splitting matches Sakano's photoemission (arXiv:1205.3005). The gaps are too narrow. The DFT code gives the levels and spins. Our own scripts take their differences and slopes, and take the crystal field out of a split-off energy by Hopfield's model."}, "notes": ["The DFT code calculated the crystal again in r²SCAN with spin–orbit coupling, self-consistently and with no atom moved.", "The crystal has an inversion, which with time reversal keeps every level twofold, so no band's spins are split."], "values": {"band_gap_with_spin–orbit_coupling_in_r²SCAN_in_eV": 0.17, "split-off_energy_of_the_valence_edge_in_r²SCAN_in_eV": null, "spin_splitting_at_the_valence_edge_in_r²SCAN_in_meV": 0, "linear_coefficient_of_the_valence_edge's_spin_splitting_in_r²SCAN_in_eV_Å": 0, "share_of_Rashba's_pattern_in_the_valence_edge's_spins_in_r²SCAN_in_%": 0, "share_of_the_valence_edge's_spins_on_one_axis_in_r²SCAN_in_%": null, "overall_share_of_the_valence_edge's_spins_on_one_axis_in_r²SCAN_in_%": null, "split-off_energy_of_the_conduction_edge_in_r²SCAN_in_eV": null, "spin_splitting_at_the_conduction_edge_in_r²SCAN_in_meV": 0, "linear_coefficient_of_the_conduction_edge's_spin_splitting_in_r²SCAN_in_eV_Å": 0, "share_of_Rashba's_pattern_in_the_conduction_edge's_spins_in_r²SCAN_in_%": 0, "share_of_the_conduction_edge's_spins_on_one_axis_in_r²SCAN_in_%": null, "overall_share_of_the_conduction_edge's_spins_on_one_axis_in_r²SCAN_in_%": null, "valley_splitting_of_the_valence_edge_in_r²SCAN_in_meV": 0}, "structure": {"cell": {"a": 4.723, "c": 7.816}, "sites": [["Sr", "1a", 0, 0, 0], ["Cd", "2d", "1/3", "2/3", 0.3691], ["Sb", "2d", "1/3", "2/3", 0.7496]], "relaxed_in": "r²SCAN+rVV10", "starting_structure": "a measured one from the Crystallography Open Database"}, "notes_on_the_results": {"notes": ["Band gap with the coupling: 0.17 eV, indirect, from Γ to a point near k = (0, 0, 0.18), against 0.39 eV without it. At the valence edge's k-point the direct gap is only 87 meV wider. Here k is in the reciprocal axes of the conventional cell.", "Without the coupling, the valence edge at Γ has three levels within 151 meV. With it, the second pair of levels there lies 155 meV lower than the first, and the third 712 meV lower. The closest fit to one threefold level has a split-off energy of 622 meV. That doesn't count as a value, since the coupling may have carried them past the other edge.", "Without the coupling, the conduction edge isn't a threefold level that lies clear of the other bands, so it gets no split-off energy."]}, "run_times": {"this_calculation": ["r²SCAN single point, 2 runs (5 atoms): 5 s (75 k-points) and 6 s (288 k-points) on 4 vCPUs (AMD EPYC).", "r²SCAN single point with band energies, 5 runs (5 atoms, 196 k-points): from 6 s (bands at 18 k-points) to 13 s (bands at 117 k-points) on 4 vCPUs (AMD EPYC), summing to 39 s.", "r²SCAN+SOC single point with band energies (5 atoms, 144 k-points, with a search for the band edges over many further k-points): 10 s on 16 vCPUs (AMD EPYC).", "Together these used 6.0 vCPU-minutes."]}}